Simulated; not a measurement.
{"material": "amorphous SiO₂/largely crystalline HfO₂ with an oxide layer of 50% Be and 50% V, at 10.9×10¹⁴ cations/cm²", "family": "thinner and thicker dipole layers between amorphous silica and largely crystalline hafnia", "design": {"dopant": "V", "codopant": "Be", "share": 50, "cations": 12}, "added_cations_1e14_per_cm2": {"Be": 5.44, "V": 5.44}, "method": "Learned potentials made this structure. NEP89 quenched the two films, and PET-MAD relaxed them, and then, with every mass set to 25 u, melted the middle of the stack at 5000 K, held it at 3200 K for 4.5 ps, cooled it to 1400 K in 9 ps and then to 100 K, and relaxed it. r²SCAN at 500 eV (PAW, Γ point, dipole correction) then relaxed it for up to 12 steps, towards 0.12 eV/Å. Atoms tagged 0 stayed where the potentials put them, and those tagged 2 moved as one body. The undoped stacks' and crystalline oxides' values were calculated beforehand in the DFT code, with the same PAW files. A threshold shift is the vacuum step of a blank, which is the same stack with a layer of HfO₂, less this stack's. The blank's layer has as many cations as this one. What HSE06 adds to the blank is taken from a blank with eight. No cell was tested for whether bonds still join the silica to the hafnia.", "check_against_measurements": "At this dose the method failed its check. With La, Al and Y, mean shifts from the blank were 0.37 V off, where predicting no shift gives 0.29, though the three came out in the measured order. From the stack with no layer, which wasn't the check's zero, they were 0.20 V off. The measured values were interpolated or scaled from other doses, and the other elements and quantities are unchecked at this one. No measured shift was compared for Be. No measured shift was compared for V.", "limits": "There is no silicon channel, gate metal or fixed charge, and the layer was put at the interface by hand. The potentials have no explicit long-range electrostatics. PET-MAD's energies favour large dipoles more than r²SCAN's do, so it probably exaggerates differences between layers. The slab's free faces can set its gap. The melt's height is fixed by an assumed volume for each oxide, which the added thickness mostly repeats.", "note": "This is one small glass. Its step scatters from glass to glass by 0.6 to 1.2 V, depending on the layer, so only the mean of many is a prediction. A state's shares are as the DFT code divides it among the atoms, and another division would give other shares.", "zero_of_the_shifts": "The blank only adds HfO₂ to HfO₂, which should shift nothing, yet its vacuum step lies 0.41 ± 0.05 V from that of the stack with no layer, for an unknown cause. So the zero of these shifts is unsure by about that much, and those from the blank were mostly more negative than the measured ones. This layer's mean shift is negative from the blank and positive from the stack with no layer, so the calculation doesn't show which way it moves a threshold.", "threshold_shift_of_all_cells_V": {"mean": -0.042, "standard_error": 0.078, "cells": 124, "mean_from_the_stack_with_no_layer": 0.357}, "r2SCAN": {"vacuum_step_hafnia_less_silica_eV": -2.599, "slab_gap_eV": 0.604, "highest_filled_state_shares": {"Si": 0.03, "O": 0.94, "Hf": 0.0, "V": 0.0, "Be": 0.02}, "lowest_empty_state_shares": {"Si": 0.0, "O": 0.24, "Hf": 0.02, "V": 0.74, "Be": 0.0}, "threshold_shift_V": 0.911, "largest_force_left_eV_per_angstrom": 0.047, "dopants": {"Be": {"effective_coordination_number": 3.22, "oxygen_bond_angstrom": 1.577, "share_of_its_oxygens_on_Si": 0.33, "share_of_its_oxygens_on_Hf": 0.56}, "V": {"effective_coordination_number": 3.78, "oxygen_bond_angstrom": 1.731, "share_of_its_oxygens_on_Si": 0.17, "share_of_its_oxygens_on_Hf": 0.57}}, "Si_O_Si_bridges": 40, "oxygens_on_one_Si": 16, "O_O_bonds": 0}, "structure_from_the_learned_potentials": {"cell_angstrom": [10.5, 10.5, 30.0], "elements": "Si O Si O O O O O O Si O O O O Si Si O Si O Si O O O O Si O Si Si O O Si O O Si Si Si O O O Si O Si O O O Si Si Si Si O O O O O O O O O O O Si Si O O Si O O Si O O O O Hf O O O O O O O O O O O Hf Hf Hf O Hf O O O O O Hf Hf O O Hf O Hf O O O Hf O O O O Hf Hf O O Hf O O O O Hf Hf O O Hf Hf O O Hf O O Hf O O O Hf Hf O O O Hf O Hf O Hf O O V Be V O O O O O V V O O O V V Be O O O Be Be O Be O O Be O O O O O O", "tags": "111010101100101011100001100001100000100110101101111001101110001000011100111121222112111212221112212122221211222122212111211211122111122112212222111111111111111111111111111111111", "positions_angstrom": [[6.548, 9.304, 10.856], [10.22, 0.915, 10.19], [6.161, 0.654, 13.236], [9.895, 1.526, 6.258], [5.517, 6.679, 11.799], [2.95, 8.216, 5.536], [8.605, 6.641, 15.949], [3.954, 6.67, 8.961], [9.419, 9.568, 12.08], [10.048, 0.457, 11.742], [7.539, 0.433, 5.49], [5.524, 9.154, 5.461], [2.315, 0.528, 15.056], [8.316, 4.594, 7.902], [3.422, 0.166, 13.895], [4.426, 3.384, 8.784], [3.678, 6.176, 13.685], [7.175, 4.667, 9.101], [6.025, 9.917, 12.227], [0.412, 2.685, 6.801], [1.203, 8.597, 7.447], [1.874, 0.763, 8.426], [1.94, 2.366, 6.385], [7.185, 6.155, 9.609], [5.12, 5.794, 13.04], [10.326, 4.081, 6.236], [7.068, 9.426, 5.931], [8.041, 10.284, 8.531], [0.317, 2.795, 8.43], [5.313, 8.76, 10.021], [1.942, 1.898, 12.199], [9.375, 7.399, 7.482], [2.1, 6.208, 7.03], [9.219, 7.242, 5.864], [4.06, 9.236, 6.191], [2.875, 1.327, 7.236], [1.857, 2.321, 10.624], [3.12, 4.274, 8.456], [8.546, 5.795, 5.539], [5.873, 3.251, 11.414], [7.534, 8.064, 11.171], [1.636, 7.568, 6.258], [6.279, 6.024, 14.277], [5.764, 4.244, 8.431], [7.162, 3.725, 10.504], [3.586, 4.097, 19.265], [8.265, 1.59, 6.367], [4.046, 8.258, 9.193], [1.442, 7.557, 10.436], [4.657, 2.954, 10.354], [7.457, 10.343, 10.018], [0.289, 7.352, 5.331], [3.415, 0.221, 6.192], [3.152, 9.103, 13.591], [2.673, 8.568, 10.024], [9.588, 9.929, 8.195], [0.917, 5.756, 14.899], [6.295, 1.971, 12.333], [1.324, 7.381, 12.032], [7.849, 1.303, 7.945], [10.303, 8.498, 8.245], [2.657, 5.803, 8.505], [1.585, 6.113, 9.68], [7.112, 9.356, 7.563], [8.732, 4.411, 6.358], [4.313, 8.902, 7.742], [8.168, 8.371, 5.33], [0.943, 1.685, 9.433], [10.478, 3.354, 19.855], [0.066, 8.161, 9.808], [4.19, 2.051, 7.881], [7.878, 3.098, 5.865], [0.087, 7.026, 16.448], [3.025, 5.596, 18.988], [8.949, 2.65, 18.17], [0.841, 3.064, 16.957], [0.784, 4.342, 24.669], [4.346, 6.434, 21.073], [4.286, 4.342, 24.669], [0.786, 9.591, 24.67], [9.538, 1.932, 22.66], [4.448, 1.036, 20.991], [2.593, 0.407, 18.903], [7.786, 9.59, 24.669], [2.125, 7.432, 13.809], [1.044, 3.778, 14.975], [2.502, 1.538, 16.894], [4.287, 9.59, 24.669], [2.422, 7.037, 20.508], [6.037, 9.908, 22.85], [6.034, 1.934, 22.66], [9.537, 9.907, 22.849], [1.441, 8.712, 20.381], [9.502, 3.163, 14.792], [6.116, 2.449, 20.655], [2.535, 8.44, 24.24], [4.283, 7.15, 24.607], [0.745, 5.896, 20.94], [9.537, 3.191, 24.242], [7.528, 1.469, 16.235], [4.286, 5.775, 23.139], [7.788, 4.341, 24.67], [7.788, 7.149, 24.61], [4.288, 1.9, 24.616], [9.574, 5.128, 20.135], [2.536, 4.659, 22.851], [6.753, 9.78, 17.735], [1.017, 0.06, 17.048], [9.537, 4.655, 22.847], [6.036, 3.19, 24.243], [9.537, 8.439, 24.241], [8.103, 8.406, 20.074], [0.786, 7.149, 24.614], [4.288, 0.528, 23.144], [2.53, 7.186, 22.656], [3.459, 8.048, 18.936], [0.787, 1.9, 24.615], [2.54, 3.36, 20.224], [4.583, 9.66, 18.186], [0.634, 9.759, 18.902], [2.538, 1.938, 22.662], [8.576, 7.391, 13.415], [9.372, 1.807, 20.403], [2.536, 3.192, 24.244], [2.221, 6.816, 16.8], [3.616, 3.209, 17.893], [2.56, 1.494, 20.593], [6.038, 4.658, 22.852], [6.037, 7.183, 22.658], [6.162, 7.086, 20.419], [7.771, 5.917, 20.912], [0.664, 0.798, 20.918], [7.577, 0.586, 20.952], [7.788, 0.525, 23.142], [0.786, 5.777, 23.14], [9.96, 5.243, 18.197], [4.495, 8.216, 16.758], [7.786, 1.899, 24.612], [0.788, 0.528, 23.143], [9.227, 0.101, 19.142], [7.788, 5.774, 23.14], [9.54, 7.183, 22.658], [6.036, 8.44, 24.24], [2.537, 9.911, 22.852], [6.743, 4.049, 17.294], [7.553, 7.121, 14.695], [3.764, 4.002, 16.55], [3.71, 6.868, 17.496], [4.526, 5.363, 16.778], [2.942, 3.239, 15.531], [5.785, 9.195, 19.904], [1.425, 3.084, 13.159], [5.046, 3.949, 19.97], [9.051, 1.606, 14.274], [7.375, 2.513, 17.593], [3.356, 1.258, 12.668], [4.275, 0.639, 16.996], [5.922, 6.458, 18.583], [7.507, 9.821, 19.589], [7.418, 10.033, 16.056], [10.335, 3.636, 18.032], [0.067, 8.091, 18.06], [0.83, 8.472, 15.188], [10.22, 0.598, 14.792], [0.94, 10.107, 15.511], [8.673, 8.316, 12.157], [6.464, 1.667, 18.805], [6.681, 6.777, 10.846], [1.032, 0.549, 12.364], [4.977, 0.465, 14.331], [5.897, 5.317, 17.579], [7.951, 3.25, 20.696], [5.305, 4.248, 12.575], [9.222, 1.662, 12.55], [7.518, 0.448, 14.158], [6.76, 8.624, 15.172], [8.89, 9.559, 16.291]]}, "structure_after_r2SCAN": {"cell_angstrom": [10.5, 10.5, 30.0], "elements": "Si O Si O O O O O O Si O O O O Si Si O Si O Si O O O O Si O Si Si O O Si O O Si Si Si O O O Si O Si O O O Si Si Si Si O O O O O O O O O O O Si Si O O Si O O Si O O O O Hf O O O O O O O O O O O Hf Hf Hf O Hf O O O O O Hf Hf O O Hf O Hf O O O Hf O O O O Hf Hf O O Hf O O O O Hf Hf O O Hf Hf O O Hf O O Hf O O O Hf Hf O O O Hf O Hf O Hf O O V Be V O O O O O V V O O O V V Be O O O Be Be O Be O O Be O O O O O O", "tags": "111010101100101011100001100001100000100110101101111001101110001000011100111121222112111212221112212122221211222122212111211211122111122112212222111111111111111111111111111111111", "positions_angstrom": [[6.615, 9.294, 10.824], [10.269, 0.947, 10.217], [6.402, 0.674, 13.16], [9.895, 1.526, 6.258], [5.756, 6.687, 11.841], [2.95, 8.216, 5.536], [8.921, 6.758, 15.836], [3.954, 6.67, 8.961], [9.489, 9.67, 12.13], [10.151, 0.542, 11.782], [7.539, 0.433, 5.49], [5.524, 9.154, 5.461], [2.612, 0.646, 14.93], [8.316, 4.594, 7.902], [3.673, 0.224, 13.751], [4.426, 3.384, 8.784], [3.896, 6.22, 13.692], [7.174, 4.699, 9.064], [6.217, 9.869, 12.254], [0.412, 2.685, 6.801], [1.203, 8.597, 7.447], [1.874, 0.763, 8.426], [1.94, 2.366, 6.385], [7.148, 6.207, 9.502], [5.333, 5.796, 13.061], [10.326, 4.081, 6.236], [7.068, 9.426, 5.931], [8.041, 10.284, 8.531], [0.317, 2.795, 8.43], [5.33, 8.747, 10.063], [2.115, 1.922, 12.108], [9.375, 7.399, 7.482], [2.1, 6.208, 7.03], [9.219, 7.242, 5.864], [4.06, 9.236, 6.191], [2.875, 1.327, 7.236], [1.937, 2.355, 10.554], [3.12, 4.274, 8.456], [8.546, 5.795, 5.539], [5.963, 3.268, 11.381], [7.69, 8.1, 11.034], [1.636, 7.568, 6.258], [6.523, 6.029, 14.285], [5.764, 4.244, 8.431], [7.221, 3.794, 10.478], [4.013, 4.356, 19.066], [8.265, 1.59, 6.367], [4.076, 8.257, 9.19], [1.476, 7.576, 10.426], [4.706, 2.987, 10.365], [7.447, 10.398, 10.007], [0.289, 7.352, 5.331], [3.415, 0.221, 6.192], [3.403, 9.158, 13.491], [2.699, 8.586, 10.01], [9.588, 9.929, 8.195], [1.185, 5.9, 14.86], [6.474, 1.967, 12.227], [1.436, 7.413, 12.035], [7.849, 1.303, 7.945], [10.303, 8.498, 8.245], [2.657, 5.803, 8.505], [1.599, 6.121, 9.692], [7.112, 9.356, 7.563], [8.732, 4.411, 6.358], [4.313, 8.902, 7.742], [8.168, 8.371, 5.33], [0.967, 1.701, 9.418], [10.938, 3.643, 19.679], [0.081, 8.168, 9.821], [4.19, 2.051, 7.881], [7.878, 3.098, 5.865], [0.382, 7.15, 16.402], [3.445, 5.853, 18.789], [9.384, 2.918, 18.034], [1.254, 3.234, 16.853], [1.234, 4.677, 24.468], [4.796, 6.712, 20.867], [4.736, 4.677, 24.468], [1.235, 9.926, 24.469], [9.987, 2.268, 22.459], [4.898, 1.361, 20.788], [3.02, 0.644, 18.742], [8.235, 9.925, 24.468], [2.35, 7.515, 13.754], [1.393, 3.927, 14.858], [2.889, 1.711, 16.723], [4.737, 9.926, 24.469], [2.864, 7.313, 20.313], [6.486, 10.243, 22.649], [6.484, 2.27, 22.459], [9.987, 10.243, 22.648], [1.926, 9.007, 20.274], [9.849, 3.361, 14.764], [6.559, 2.747, 20.446], [2.985, 8.775, 24.04], [4.732, 7.486, 24.406], [1.175, 6.192, 20.745], [9.986, 3.526, 24.041], [8.072, 1.662, 16.044], [4.736, 6.111, 22.938], [8.238, 4.676, 24.469], [8.238, 7.484, 24.409], [4.737, 2.236, 24.416], [10.011, 5.408, 19.963], [2.985, 4.995, 22.65], [7.14, 10.043, 17.571], [1.395, 0.229, 16.945], [9.987, 4.99, 22.646], [6.486, 3.526, 24.042], [9.987, 8.775, 24.04], [8.528, 8.685, 19.863], [1.236, 7.484, 24.413], [4.737, 0.864, 22.943], [2.98, 7.521, 22.455], [3.859, 8.286, 18.731], [1.237, 2.235, 24.415], [2.995, 3.654, 20.08], [4.984, 9.894, 18.009], [1.042, 9.969, 18.784], [2.988, 2.273, 22.461], [8.762, 7.363, 13.238], [9.81, 2.096, 20.192], [2.986, 3.528, 24.044], [2.629, 7.035, 16.587], [4.003, 3.421, 17.732], [2.999, 1.779, 20.391], [6.487, 4.993, 22.651], [6.487, 7.519, 22.457], [6.602, 7.357, 20.198], [8.224, 6.224, 20.72], [1.088, 1.099, 20.716], [7.998, 0.89, 20.748], [8.237, 0.861, 22.942], [1.235, 6.113, 22.939], [10.424, 5.497, 18.002], [4.908, 8.443, 16.587], [8.236, 2.234, 24.411], [1.237, 0.863, 22.942], [9.63, 0.359, 18.962], [8.238, 6.11, 22.94], [9.989, 7.518, 22.457], [6.486, 8.776, 24.039], [2.987, 10.247, 22.652], [7.21, 4.288, 17.048], [7.828, 7.14, 14.58], [4.15, 4.189, 16.379], [4.106, 7.085, 17.289], [4.926, 5.551, 16.636], [3.317, 3.411, 15.374], [6.206, 9.464, 19.737], [1.706, 3.142, 13.084], [5.499, 4.234, 19.729], [9.318, 1.802, 14.339], [7.842, 2.755, 17.369], [3.543, 1.252, 12.487], [4.684, 0.865, 16.829], [6.412, 6.689, 18.383], [7.93, 10.101, 19.389], [7.768, 10.117, 15.847], [10.79, 3.873, 17.911], [0.489, 8.274, 18.001], [1.113, 8.616, 15.127], [10.505, 0.791, 14.785], [1.257, 10.244, 15.421], [8.838, 8.361, 12.009], [6.917, 1.959, 18.587], [6.823, 6.804, 10.793], [1.164, 0.612, 12.346], [5.198, 0.56, 14.233], [6.334, 5.54, 17.376], [8.398, 3.545, 20.515], [5.45, 4.24, 12.6], [9.39, 1.788, 12.595], [7.757, 0.512, 14.095], [7.085, 8.678, 15.065], [9.223, 9.61, 16.129]]}, "run_times": ["melt and quench of 2 cells with the learned potential PET-MAD, 64 runs (177 atoms): 2,160 to 5,797 s each on 4 vCPUs (AMD EPYC, Intel Xeon).", "r²SCAN relaxation, 128 runs (177 atoms): 133 to 955 s each on 16 vCPUs (AMD EPYC, Intel Xeon).", "HSE06 single point, 4 runs (177 atoms): 702 to 1,275 s each on 16 vCPUs (AMD EPYC, Intel Xeon)."]}